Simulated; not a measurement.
{"formula": "RbNdTeSe", "space_group": "R3m", "property": "refractive index and optical absorption", "method": {"name": "r²SCAN+rVV10 by independent particles, moved to HSE06's gap, without excitons, local fields, phonons or spin–orbit coupling", "program": "our DFT code", "known_error": "We have no test with 4f electrons held in the core, and in our tests on 54 other crystals with direct gaps over 1.2 eV, it missed the refractive index measured below the gap by 3% on average."}, "notes": ["If p, d or f levels of Te form a band edge, spin–orbit coupling mixes them, which can shrink the spread between polarisations. The 4f electrons of Nd are held in the core, so every transition from or to them is missing, and the real crystal can absorb light below these onsets.", "The onsets share the error of HSE06's gap. In our tests on six semiconductors with 4f electrons in the core, HSE06's gap was narrower than the measured one, mostly an edge of absorption, by 0.35 eV on average and by up to 0.6.", "Coordinates of k are in the reciprocal axes of the conventional cell.", "The remaining notes are on the crystal's structure and ground state.", "Nd is calculated as trivalent, with its 4f electrons held in the core, so their moment and levels are left out. Its PAW file is pslibrary's, regenerated with an added f projector that was set by agreement with VASP.", "The gap in r²SCAN+rVV10 is typically 20 to 30% too narrow, by our tests.", "With spin–orbit coupling a gap in r²SCAN+rVV10 is usually too narrow, so it needn't be nearer the real one than the gap without.", "The ground state's values with spin–orbit coupling are our DFT code's without it, plus the changes that VASP finds in r²SCAN, since our DFT code can't add it with our PAW files that hold 4f electrons in the core."], "caution": "Some of these results are doubtful; see the notes after them.", "structure": {"cell": {"a": 4.463, "c": 24.607}, "sites": [["Rb", "3a", 0, 0, 0], ["Nd", "3a", 0, 0, 0.4901], ["Te", "3a", 0, 0, 0.2318], ["Se", "3a", 0, 0, 0.7613]], "relaxed_in": "r²SCAN+rVV10", "starting_structure": "a calculated one from the Open Quantum Materials Database"}, "values": {"refractive_index_at_long_wavelengths": 2.4, "electronic_permittivity": 5.76, "refractive_index_at_589_nm": 2.65, "refractive_index_at_589_nm_by_polarisation": {"across c": 2.74, "along c": 2.47}, "birefringence_at_long_wavelengths": 0.153, "birefringence_at_589_nm": 0.272, "abbe_number": null, "onset_of_direct_absorption_at_1_per_μm_eV": 2.78, "onset_above_band_gap_eV": 0.72, "onset_of_direct_absorption_at_10_per_μm_eV": 2.92, "direct_absorption_at_589_nm_per_μm": 0, "efficiency_of_an_ideal_solar_cell_0.5_μm_thick_by_direct_absorption_percent": 5.2}, "ground_state": {"method": "r²SCAN+rVV10", "program": "our DFT code", "energy_above_hull_meV_per_atom": 12, "magnetic_order_without_4f_moments": "none"}, "notes_on_the_results": {"notes": ["Every transition is moved up by 0.46 eV, which makes the least direct gap 2.78 eV, as in HSE06. The band gap in HSE06 is 2.05 eV, and without phonons nothing is absorbed between the two.", "The transition across r²SCAN+rVV10's least direct gap, at the zone-boundary point k = (0, 0.5, 1), is allowed: its Kane energy 2|p|²/m is 1.80 eV, as a mean over polarisations (2.7 across c and 0.00 along c).", "Some polarisation reaches 1 per μm at 2.78 eV, and at 3.01 eV all of them do, a spread of 0.24 eV. By axis, it is first reached at 2.78 eV across c and 3.01 eV along c.", "Up to 10 eV, the mean ε₂, smoothed by 0.1 eV, has peaks of 9.5 at 3.3 eV and 8.7 at 6.1 eV.", "The mean index rises by 0.3113 from 656 to 486 nm, for an Abbe number of 5.3, which doesn't count, since with phonons the crystal would absorb some of that light across its indirect gap.", "Sunlight (AM1.5G) offers 13.5 mA/cm² above the band gap of 2.05 eV, of which a film 500 nm thick on a mirror, with no reflection at its front, absorbs 3.3 by direct transitions. With only the radiative loss of a perfect absorber with that gap, a film's efficiency would be 5.2%. With so indirect a gap a real film also absorbs with a phonon's help, as silicon does, and could be far more efficient.", "Spin–orbit coupling, which is left out, narrows the least direct gap by an estimated 0.14 eV, and may move the onsets by as much.", "The remaining notes are on the crystal's structure and ground state.", "The ground state's band edges weren't searched for again with spin–orbit coupling, so its gap with that may be too wide."]}, "run_times": {"this_property": ["Our DFT code, HSE06 single point with band energies (4 atoms, 64 k-points, bands at 2 k-points): 81 s on 16 vCPUs (Intel Xeon).", "Our DFT code, r²SCAN+rVV10 single point with independent-particle optics (4 atoms, 196 k-points, 56 bands, k·p interpolation between the k-points): 31 s on 4 vCPUs (Intel Xeon).", "Our DFT code, r²SCAN+rVV10 single point with independent-particle optics (4 atoms, 196 k-points, 1 k-point for the optics, 14 empty bands): 23 s on 4 vCPUs (Intel Xeon).", "Together these used 25 vCPU-minutes."]}}